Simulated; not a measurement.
{"formula": "BiCu2GaSe4", "space_group": "I-42m", "property": "band gap under pressure", "method": {"name": "r²SCAN+rVV10, from cells of slightly less and more volume with the shape and atoms relaxed, at 0 K", "program": "dft", "known_error": "In our tests of r²SCAN on nine mostly stiff crystals without moments, the gap's dE/d ln V was on average 1.0 eV from the measured one and its dE/dP 7 meV per GPa, though a soft crystal's error per GPa can be many times that."}, "notes": ["The remaining notes are on the crystal's structure and ground state.", "The ground state's two gaps alone don't show whether spin–orbit coupling has inverted the bands.", "r²SCAN+rVV10 puts Cu's and Ag's filled d levels too high, so such a compound's gap is typically 0.6 to 1.1 eV too narrow, and can close.", "With spin–orbit coupling a gap in r²SCAN+rVV10 is usually too narrow, unless the bands are inverted, so it needn't be nearer the real one than the gap without."], "caution": "Some of these results are doubtful; see the notes after them.", "structure": {"cell": {"a": 5.908, "c": 11.109}, "sites": [["Bi", "2a", 0, 0, 0], ["Cu", "4d", 0, 0.5, 0.25], ["Ga", "2b", 0, 0, 0.5], ["Se", "8i", 0.2191, 0.2191, 0.3574]], "relaxed_in": "r²SCAN+rVV10", "starting_structure": "a calculated one from the Alexandria database"}, "values": {"gap_slope_with_pressure_meV_per_GPa": -23.6, "gap_slope_with_log_volume_eV": 1.5, "least_direct_gap_slope_with_log_volume_eV": 0.92, "hydrostatic_bulk_modulus_GPa": 63.3}, "ground_state": {"method": "r²SCAN+rVV10", "program": "dft", "energy_above_hull_meV_per_atom": 89, "band_gap_eV": 0.43, "band_gap_with_spin_orbit_eV": 0.16, "magnetic_order": "none"}, "notes_on_the_results": {"notes": ["With 2% less and more volume (steps of 0.02 in ln V), and the shape and atoms relaxed, the pressure changes by +1.32 and −1.21 GPa, which is a bulk modulus of 63.3 GPa. Each 1% of volume changes a by 0.23% and c by 0.53%.", "The r²SCAN+rVV10 gap changes by −31 meV when squeezed and by +29 meV when stretched, so dE/d ln V is 1.50 eV and dE/dP is −23.6 meV per GPa.", "The least direct gap changes by −18 meV when squeezed and by +19 meV when stretched, so its dE/d ln V is 0.92 eV and its dE/dP is −14.5 meV per GPa.", "In this method a strain lowers the structure's energy, so it is mechanically unstable, and these results are for it with its symmetry kept.", "A slope of under 1 eV in the volume is within the method's error, so even its sign is unsure.", "Spin–orbit coupling more than halves the gap in r²SCAN+rVV10, so these values, which leave it out, may be far off."]}, "run_times": {"this_property": ["r²SCAN+rVV10 relaxation in a fixed cell, 7 runs (8 atoms, 200 k-points): from 5 s (1 step) to 14 s (4 steps) on 16 vCPUs (AMD EPYC), summing to 62 s.", "r²SCAN+rVV10 single point with band energies, 3 runs (8 atoms, 147 k-points, bands at 38 k-points): 26 to 27 s each on 4 vCPUs (AMD EPYC), summing to 79 s.", "Together these used 22 vCPU-minutes."]}}